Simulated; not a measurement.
{"formula": "YPO4", "space_group": "I4_1/amd", "property": "the electronic and static permittivities, Born charges and optical vibrations at Γ", "method": {"name": "the dielectric response, starting from the crystal as relaxed in r²SCAN+rVV10", "program": "our DFT code", "run_in": "r²SCAN+rVV10", "as_run": ["Our DFT code calculated the response to a field by perturbation theory in r²SCAN, and the vibrations at Γ from displacements in r²SCAN+rVV10, for the relaxed crystal."], "by_quantity": ["birefringence: r²SCAN, of the electrons alone, at long wavelengths; in size", "electronic permittivity: r²SCAN", "refractive index: r²SCAN, of the electrons alone, at long wavelengths"], "in_general": "Perturbation theory gives the electronic permittivity and, except in most magnets, the Born charges. Where it can't take the ground state's functional, another stands in. Harmonic vibrations give the ions' part. Against measurements, r²SCAN's electronic permittivity was typically 5% off (HSE06's 2%), at worst 31% high or 66% low, and the top frequency 3%. Across 120 crystals, r²SCAN's static permittivity was typically 4% off below 20, and 21% above. Our DFT code gives the electrons' response and force constants. A repeat uses VASP. Our own scripts take slopes where runs give only forces or Berry phases, impose symmetry and sum rules, find the modes, and apply Gonze and Lee's formulas."}, "notes": ["Our DFT code calculated the response to a field by perturbation theory in r²SCAN, and the vibrations at Γ from displacements in r²SCAN+rVV10, for the relaxed crystal."], "values": {"electronic_permittivity": "3.13 (in r²SCAN)", "static_permittivity": 8.4, "refractive_index": "1.768 (in r²SCAN)", "birefringence": "0.098 (in r²SCAN)", "lowest_optical_vibration_at_Γ_in_cm⁻¹": 108, "highest_vibration_at_Γ_without_the_longitudinal_shift_in_cm⁻¹": 1062, "highest_vibration_at_Γ_with_the_longitudinal_shift_in_cm⁻¹": 1189}, "structure": {"origin_choice": 2, "cell": {"a": 6.876, "c": 6.02}, "sites": [["Y", "4a", 0, 0.75, 0.125], ["P", "4b", 0, 0.25, 0.375], ["O", "16h", 0, 0.0747, 0.2157]], "relaxed_in": "r²SCAN+rVV10", "starting_structure": "a measured one from the Crystallography Open Database"}, "notes_on_the_results": {"notes": ["Electronic permittivity ε∞, with the ions held: 3.01 in the plane of a and b and 3.36 along c, with a mean of 3.13. Well below the gap and above the vibrations, the mean gives a refractive index of 1.768, and the birefringence is 0.098, with the higher index for a field along c.", "Born charges in e, as means over directions: Y +3.92, P +3.74 (principal values +3.41, +3.41 and +4.40), O −1.91 (principal values −2.91, −1.78 and −1.05).", "Static permittivity, with the ions free and the cell held: 8.07 in the plane of a and b and 9.21 along c, with a mean of 8.45. Of the 5.32 that the ions add to the mean, 2.43 comes from the vibration at 226 cm⁻¹ (kinetic energy 46% Y, 43% O and 11% P), 1.60 from that at 303 cm⁻¹ (49% Y and 45% O) and 0.52 from that at 993 cm⁻¹ (59% O and 41% P). The polar vibrations' mean frequency, weighted by what each adds and taken over inverse squares, is 278 cm⁻¹.", "Optical vibrations at Γ, without the longitudinal shift, run from 108 to 1062 cm⁻¹, and number 33. The lowest one's kinetic energy is 100% O, and the highest one's 55% O and 45% P. With the field that a long polar wave brings, the highest frequency in any direction is 1189 cm⁻¹."]}, "run_times": {"this_calculation": ["Our DFT code, r²SCAN+rVV10 finite-difference Γ-point phonons with their ground state (12 atoms, 4×4×4 k-mesh): 41 s on 16 vCPUs (Intel Xeon).", "Our DFT code, r²SCAN DFPT permittivity and Born charges with their ground state (12 atoms, 4×4×4 k-mesh, 4×4×4 k-mesh for the density and further k-points of its own for the field's response): 7 s on 4 vCPUs (AMD EPYC).", "Together these used 11 vCPU-minutes."]}}